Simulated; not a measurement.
{"material": "amorphous Hf₅₀Y₃₉Si₁₁ oxynitride with 13% N", "nominal_atomic_percent": {"Hf": 18.55, "N": 8.18, "O": 54.72, "Si": 4.08, "Y": 14.47}, "how_its_cells_were_made": "The learned potential PET-MAD-S 1.6 cooled 6 melts of about 97 atoms (starting temperature 4300 to 4500 K) at 94 to 99 K/ps, with its pressure corrected to DFT's, to 45% of their starting temperature, and then to 300 K in a few ps. VASP, in r²SCAN+rVV10 without spin, then relaxed each glass's atoms and volume at 0 K. Springs kept the hot anions from pairing. So fast a quench leaves more disorder than a real glass has, and the composition may really crystallise or unmix.", "cell": "Number 1 of 6. One cell's values scatter about the glass's.", "atoms_in_the_cell": {"Hf": 18, "N": 8, "O": 53, "Si": 4, "Y": 14}, "structure": {"method": "A learned potential's quench, last relaxed in r²SCAN+rVV10 by our DFT code.", "cubic_cell_side_angstrom": 10.939, "positions_angstrom": {"Hf": [[0.91, 6.17, 8.11], [8.3, 0.36, 10.88], [5.6, 1.19, 2.4], [4.37, 3.89, 7.41], [1.36, 1.11, 9.68], [8.9, 10.78, 2.98], [1.26, 3.27, 6.73], [8.97, 8.28, 9.23], [9.34, 4.52, 9.91], [0.75, 6.58, 0.38], [6.09, 9.28, 0.73], [9.03, 7.76, 1.86], [3.53, 6.59, 2.17], [6.82, 3.02, 8.86], [5.97, 8.74, 7.48], [2.32, 0.78, 2.26], [6.48, 6.01, 5.41], [1.01, 8.36, 3.3]], "N": [[8.25, 9.62, 1.3], [8.97, 1.45, 1.58], [6.18, 0.48, 0.56], [7.02, 0.2, 3.65], [5.3, 8.12, 2.24], [2.52, 4.79, 7.75], [7.53, 6.34, 1.57], [0.31, 5.16, 9.8]], "O": [[2.74, 5.26, 3.72], [5.34, 1.74, 4.93], [6.08, 3.1, 2.38], [6.58, 4.19, 7.2], [7.93, 8.78, 7.49], [9.9, 3.96, 1.03], [4.1, 10.77, 2.68], [9.74, 8.88, 3.48], [8.87, 3.38, 8.35], [2.02, 7.81, 1.52], [1.15, 2.89, 4.61], [10.18, 2.45, 6.12], [2.09, 6.9, 9.87], [10.79, 6.62, 2.42], [4.63, 5.06, 5.78], [5.32, 5.84, 3.34], [2.37, 0.38, 0.38], [10.47, 7.75, 7.93], [10.22, 0.9, 4.02], [5.13, 7.29, 8.56], [7.41, 3.94, 10.59], [0.04, 4.96, 6.68], [10.13, 10.14, 6.43], [3.0, 10.14, 5.59], [5.19, 7.72, 5.84], [4.8, 10.12, 8.27], [8.45, 6.2, 9.42], [0.76, 2.29, 1.91], [0.73, 1.72, 7.88], [7.0, 8.42, 10.07], [0.68, 7.84, 5.22], [10.03, 7.75, 0.1], [4.42, 5.99, 0.48], [3.17, 2.63, 6.32], [2.27, 7.69, 7.39], [9.49, 10.24, 9.53], [2.17, 10.46, 8.68], [4.36, 9.51, 10.8], [7.63, 1.19, 9.15], [3.01, 7.89, 3.86], [2.0, 5.16, 1.2], [7.74, 1.48, 6.16], [9.75, 3.61, 3.81], [5.05, 4.33, 9.33], [2.81, 2.41, 9.76], [5.11, 2.0, 8.22], [7.3, 7.41, 4.02], [7.22, 4.43, 4.48], [1.21, 10.25, 3.01], [10.52, 1.85, 10.45], [5.94, 10.39, 5.93], [8.22, 6.28, 6.28], [3.63, 2.3, 2.56]], "Si": [[10.31, 2.34, 1.07], [6.66, 0.78, 5.21], [6.4, 6.93, 2.7], [10.52, 2.35, 4.54]], "Y": [[2.99, 4.63, 10.19], [9.41, 8.13, 5.81], [3.06, 6.63, 5.66], [7.94, 4.05, 2.35], [8.71, 4.12, 6.22], [3.35, 8.48, 9.24], [4.43, 0.61, 10.02], [1.24, 9.55, 6.74], [4.11, 0.66, 6.66], [4.57, 3.72, 3.93], [4.66, 9.32, 4.19], [0.87, 4.43, 2.91], [9.34, 0.85, 7.59], [6.28, 6.07, 10.21]]}}, "density": {"method": "The volume that VASP's r²SCAN+rVV10 gave after the learned potential's quench.", "known_error": "It was 4% from the measured density (root mean square) in 45 oxide glasses and dense films.", "g_per_cm3": 7.02}, "thermal_conductivity": {"method": "Calculated by the harmonic theory of Allen and Feldman, in r²SCAN+rVV10 without spin, by our plane-wave PAW DFT code. That relaxed the cell's atoms again at its volume, to 0.003 eV/Å, and found its force constants by perturbation theory, at 500 eV and Γ. They were interpolated to 4×4×4 wavevectors, with the long-ranged forces of the Born charges. A mode's diffusivity sums its couplings to the others by the heat flux, and we gave that sum's delta function a Gaussian's standard deviation of 1.1 meV, which is four spacings of the lower half of the modes. The modes have Bose–Einstein statistics, and the structure is frozen at every temperature. Anharmonicity, the long free paths of sound waves, any electrons' heat and a film's interfaces are left out.", "known_error": "It usually reads low, and it failed its check on films. For about 55 bulk oxide glasses at room temperature, it gave a median 0.8 of the measured value, and 0.65 to 1.1 for eight in ten. About a quarter of those were measured as diffusivities, which we multiplied by our own heat capacities. For 19 oxide and nitride films the median was 0.8 too, but that range was 0.5 to 1.6, and it predicted the changes between one laboratory's films no better than assuming none. In–Zn and In–Ga–Zn oxides read 0.45 to 0.75, and no oxide of Hf or Zr could be checked. Other temperatures are nearly unchecked, and the cold values can be much lower still, as Si₃N₄'s was at 100 K.", "at_300_k_w_per_m_k": 0.765, "along_x_y_and_z_at_300_k_w_per_m_k": [0.804, 0.724, 0.766], "by_temperature_w_per_m_k": {"100 K": 0.403, "150 K": 0.541, "200 K": 0.641, "250 K": 0.714, "300 K": 0.765, "400 K": 0.829, "500 K": 0.865, "600 K": 0.886}}, "dielectric_response": {"method": "Perturbation theory in r²SCAN+rVV10 by our DFT code, on a shifted 2×2×2 mesh, with the ions' part from the harmonic modes at Γ. One soft mode can dominate that part in a cell.", "known_error": "These weren't themselves checked against measurements. In 356 oxide cells both constants were a median 2% above those of a method in VASP, whose static constant erred by about 25% against measured oxides. That one was 1.6 to 1.8 times too high for five of nine films with much La or Zr, and only 0.4 to 0.6 of the four highest measured constants, those of Nb₂O₅, SrTa₂O₆, LaLuO₃ and a bismuth borate.", "electronic_dielectric_constant": 4.16, "static_dielectric_constant": 15.6, "mean_born_charges_e": {"Hf": 4.57, "N": -2.78, "O": -2.4, "Si": 3.18, "Y": 3.88}}, "run_times": ["r²SCAN+rVV10 relaxation, perturbation theory with a field and Allen–Feldman sums in our DFT code (97 atoms): 799 s on 16 vCPUs (AMD EPYC)."]}